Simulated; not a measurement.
{"series": "dissociative adsorption, as the site's atoms change (reaction: BH₃(g) → BH₂* + H*; crystal: Ge; face: (001)-2×1; cover of the other sites: none; site: the two atoms of one dimer)", "what_changes": "the site's atoms", "about": "These values are gathered from the members' own records, and the series may have further members that aren't given here. A pair of members is compared in the methods that have both. The methods disagree on it if two put it in opposite orders, each by more than any stated margin, and it's otherwise too close to tell if one is within that margin. Signs are counted likewise. A percentage is null where the mean size is within the margin. Agreement between methods doesn't show that they're right.", "quantities": [{"quantity": "the barrier from the lowest earlier minimum on the surface to the saddle, in eV", "methods_and_checks": ["Plane-wave PAW DFT on slabs in the DFT code, with no zero-point terms. A learned potential proposed the structures, r²SCAN+rVV10 converged them, and any other method is a single point on those. This sort of step missed our check against measurements. Against 3 measured activation energies of hydrides' and HCl's sticking on Si(001) and Ge(001), with zero-point terms added and the lowest of our mechanisms for each, r²SCAN+rVV10 was off by 0.33 eV on average (98% of their mean size), and too low in each. On the same structures the error was 0.26 eV (77%) in HSE06-D3(BJ), 0.21 eV (62%) in rev-vdW-DF2, 0.19 eV (57%) in RPBE. An apparent activation energy of sticking is only a rough measure of the saddle's energy from the gas. RPBE has no dispersion term, so can put a state that dispersion binds, as it does a large adsorbed molecule, far too high. The methods' agreement is therefore also counted without it."], "members": [{"member": "at the two atoms of one dimer (bare Ge and bare B)", "note": "Only a later part of the step has a saddle."}, {"member": "at the two atoms of one dimer (bare Ge and bare Ga)", "note": "In its lowest product a fragment is also bonded to a further atom of the surface, and other members may have missed such a form. Its reaction energy is for the product in which BH₂ goes to the Ga atom and H to the Ge atom, and its other values are for a path on which BH₂ goes to the Ge atom and H to the Ga atom.", "r²SCAN+rVV10": 0.67, "HSE06-D3(BJ)": 0.74, "rev-vdW-DF2": 0.68, "RPBE": 0.7}, {"member": "at the two atoms of one dimer (bare Ge and bare Ge)", "note": "Its own record lists a doubt. In its lowest product a fragment is also bonded to a further atom of the surface, and other members may have missed such a form.", "r²SCAN+rVV10": 0.13, "HSE06-D3(BJ)": 0.14, "rev-vdW-DF2": 0.18, "RPBE": 0.18}, {"member": "at the two atoms of one dimer (bare Ge and bare P)", "note": "Its own record says why its value may be off, so it's left out here."}, {"member": "at the two atoms of one dimer (bare Ge and bare Si)", "note": "Its own record lists a doubt.", "r²SCAN+rVV10": 0.12, "HSE06-D3(BJ)": 0.13, "rev-vdW-DF2": 0.14, "RPBE": 0.14}, {"member": "at the two atoms of one dimer (bare Ge and bare Sn)", "note": "Its own record lists a doubt.", "r²SCAN+rVV10": 0.5, "HSE06-D3(BJ)": 0.54, "rev-vdW-DF2": 0.47, "RPBE": 0.46}], "agreement": {"margin": 0.03, "all methods but RPBE": {"on_each_member's_sign": {"agree": 4, "disagree": 0}, "on_each_pair's_order": {"agree": 5, "disagree": 0, "too_close_to_tell": 1}}, "all methods": {"on_each_member's_sign": {"agree": 4, "disagree": 0}, "on_each_pair's_order": {"agree": 5, "disagree": 0, "too_close_to_tell": 1}}, "HSE06-D3(BJ) against r²SCAN+rVV10": {"on_each_member's_sign": {"agree": 4, "disagree": 0}, "on_each_pair's_order": {"agree": 5, "disagree": 0, "too_close_to_tell": 1}, "mean_difference": 0.0325, "mean_absolute_difference_as_percent_of_the_mean_size": 9.2, "mean_absolute_difference_in_changes_between_members_as_percent_of_their_mean_size": 10.4}, "rev-vdW-DF2 against r²SCAN+rVV10": {"on_each_member's_sign": {"agree": 4, "disagree": 0}, "on_each_pair's_order": {"agree": 5, "disagree": 0, "too_close_to_tell": 1}, "mean_difference": 0.0125, "mean_absolute_difference_as_percent_of_the_mean_size": 7.7, "mean_absolute_difference_in_changes_between_members_as_percent_of_their_mean_size": 12.4}, "RPBE against r²SCAN+rVV10": {"on_each_member's_sign": {"agree": 4, "disagree": 0}, "on_each_pair's_order": {"agree": 5, "disagree": 0, "too_close_to_tell": 1}, "mean_difference": 0.015, "mean_absolute_difference_as_percent_of_the_mean_size": 9.9, "mean_absolute_difference_in_changes_between_members_as_percent_of_their_mean_size": 13.9}}}, {"quantity": "the largest rise on the whole way from the reactants to the products, any desorption included, in eV", "methods_and_checks": ["Plane-wave PAW DFT on slabs in the DFT code, with no zero-point terms. A learned potential proposed the structures, r²SCAN+rVV10 converged them, and any other method is a single point on those. This sort of step missed our check against measurements. Against 3 measured activation energies of hydrides' and HCl's sticking on Si(001) and Ge(001), with zero-point terms added and the lowest of our mechanisms for each, r²SCAN+rVV10 was off by 0.33 eV on average (98% of their mean size), and too low in each. On the same structures the error was 0.26 eV (77%) in HSE06-D3(BJ), 0.21 eV (62%) in rev-vdW-DF2, 0.19 eV (57%) in RPBE. An apparent activation energy of sticking is only a rough measure of the saddle's energy from the gas. RPBE has no dispersion term, so can put a state that dispersion binds, as it does a large adsorbed molecule, far too high. The methods' agreement is therefore also counted without it."], "members": [{"member": "at the two atoms of one dimer (bare Ge and bare B)", "note": "Only a later part of the step has a saddle."}, {"member": "at the two atoms of one dimer (bare Ge and bare Ga)", "note": "In its lowest product a fragment is also bonded to a further atom of the surface, and other members may have missed such a form. Its reaction energy is for the product in which BH₂ goes to the Ga atom and H to the Ge atom, and its other values are for a path on which BH₂ goes to the Ge atom and H to the Ga atom.", "r²SCAN+rVV10": 0.67, "HSE06-D3(BJ)": 0.74, "rev-vdW-DF2": 0.68, "RPBE": 0.7}, {"member": "at the two atoms of one dimer (bare Ge and bare Ge)", "note": "Its own record lists a doubt. In its lowest product a fragment is also bonded to a further atom of the surface, and other members may have missed such a form.", "r²SCAN+rVV10": 0.13, "HSE06-D3(BJ)": 0.14, "rev-vdW-DF2": 0.18, "RPBE": 0.18}, {"member": "at the two atoms of one dimer (bare Ge and bare P)", "note": "Its own record says why its value may be off, so it's left out here."}, {"member": "at the two atoms of one dimer (bare Ge and bare Si)", "note": "Its own record lists a doubt.", "r²SCAN+rVV10": 0.12, "HSE06-D3(BJ)": 0.13, "rev-vdW-DF2": 0.14, "RPBE": 0.14}, {"member": "at the two atoms of one dimer (bare Ge and bare Sn)", "note": "Its own record lists a doubt.", "r²SCAN+rVV10": 0.5, "HSE06-D3(BJ)": 0.54, "rev-vdW-DF2": 0.47, "RPBE": 0.46}], "agreement": {"margin": 0.03, "all methods but RPBE": {"on_each_member's_sign": {"agree": 4, "disagree": 0}, "on_each_pair's_order": {"agree": 5, "disagree": 0, "too_close_to_tell": 1}}, "all methods": {"on_each_member's_sign": {"agree": 4, "disagree": 0}, "on_each_pair's_order": {"agree": 5, "disagree": 0, "too_close_to_tell": 1}}, "HSE06-D3(BJ) against r²SCAN+rVV10": {"on_each_member's_sign": {"agree": 4, "disagree": 0}, "on_each_pair's_order": {"agree": 5, "disagree": 0, "too_close_to_tell": 1}, "mean_difference": 0.0325, "mean_absolute_difference_as_percent_of_the_mean_size": 9.2, "mean_absolute_difference_in_changes_between_members_as_percent_of_their_mean_size": 10.4}, "rev-vdW-DF2 against r²SCAN+rVV10": {"on_each_member's_sign": {"agree": 4, "disagree": 0}, "on_each_pair's_order": {"agree": 5, "disagree": 0, "too_close_to_tell": 1}, "mean_difference": 0.0125, "mean_absolute_difference_as_percent_of_the_mean_size": 7.7, "mean_absolute_difference_in_changes_between_members_as_percent_of_their_mean_size": 12.4}, "RPBE against r²SCAN+rVV10": {"on_each_member's_sign": {"agree": 4, "disagree": 0}, "on_each_pair's_order": {"agree": 5, "disagree": 0, "too_close_to_tell": 1}, "mean_difference": 0.015, "mean_absolute_difference_as_percent_of_the_mean_size": 9.9, "mean_absolute_difference_in_changes_between_members_as_percent_of_their_mean_size": 13.9}}}, {"quantity": "the saddle's energy from the gas, in eV", "methods_and_checks": ["Plane-wave PAW DFT on slabs in the DFT code, with no zero-point terms. A learned potential proposed the structures, r²SCAN+rVV10 converged them, and any other method is a single point on those. This sort of step missed our check against measurements. Against 3 measured activation energies of hydrides' and HCl's sticking on Si(001) and Ge(001), with zero-point terms added and the lowest of our mechanisms for each, r²SCAN+rVV10 was off by 0.33 eV on average (98% of their mean size), and too low in each. On the same structures the error was 0.26 eV (77%) in HSE06-D3(BJ), 0.21 eV (62%) in rev-vdW-DF2, 0.19 eV (57%) in RPBE. An apparent activation energy of sticking is only a rough measure of the saddle's energy from the gas. RPBE has no dispersion term, so can put a state that dispersion binds, as it does a large adsorbed molecule, far too high. The methods' agreement is therefore also counted without it."], "members": [{"member": "at the two atoms of one dimer (bare Ge and bare B)", "note": "Only a later part of the step has a saddle."}, {"member": "at the two atoms of one dimer (bare Ge and bare Ga)", "note": "In its lowest product a fragment is also bonded to a further atom of the surface, and other members may have missed such a form. Its reaction energy is for the product in which BH₂ goes to the Ga atom and H to the Ge atom, and its other values are for a path on which BH₂ goes to the Ge atom and H to the Ga atom.", "r²SCAN+rVV10": -0.82, "HSE06-D3(BJ)": -0.75, "rev-vdW-DF2": -0.6, "RPBE": -0.3}, {"member": "at the two atoms of one dimer (bare Ge and bare Ge)", "note": "Its own record lists a doubt. In its lowest product a fragment is also bonded to a further atom of the surface, and other members may have missed such a form.", "r²SCAN+rVV10": -1.35, "HSE06-D3(BJ)": -1.31, "rev-vdW-DF2": -1.01, "RPBE": -0.69}, {"member": "at the two atoms of one dimer (bare Ge and bare P)", "note": "Its own record says why its value may be off, so it's left out here."}, {"member": "at the two atoms of one dimer (bare Ge and bare Si)", "note": "Its own record lists a doubt.", "r²SCAN+rVV10": -1.68, "HSE06-D3(BJ)": -1.63, "rev-vdW-DF2": -1.35, "RPBE": -1.05}, {"member": "at the two atoms of one dimer (bare Ge and bare Sn)", "note": "Its own record lists a doubt.", "r²SCAN+rVV10": -0.98, "HSE06-D3(BJ)": -0.91, "rev-vdW-DF2": -0.71, "RPBE": -0.4}], "agreement": {"margin": 0.03, "all methods but RPBE": {"on_each_member's_sign": {"agree": 4, "disagree": 0}, "on_each_pair's_order": {"agree": 6, "disagree": 0}}, "all methods": {"on_each_member's_sign": {"agree": 4, "disagree": 0}, "on_each_pair's_order": {"agree": 6, "disagree": 0}}, "HSE06-D3(BJ) against r²SCAN+rVV10": {"on_each_member's_sign": {"agree": 4, "disagree": 0}, "on_each_pair's_order": {"agree": 6, "disagree": 0}, "mean_difference": 0.0575, "mean_absolute_difference_as_percent_of_the_mean_size": 4.8, "mean_absolute_difference_in_changes_between_members_as_percent_of_their_mean_size": 3.7}, "rev-vdW-DF2 against r²SCAN+rVV10": {"on_each_member's_sign": {"agree": 4, "disagree": 0}, "on_each_pair's_order": {"agree": 6, "disagree": 0}, "mean_difference": 0.29, "mean_absolute_difference_as_percent_of_the_mean_size": 24.0, "mean_absolute_difference_in_changes_between_members_as_percent_of_their_mean_size": 14.2}, "RPBE against r²SCAN+rVV10": {"on_each_member's_sign": {"agree": 4, "disagree": 0}, "on_each_pair's_order": {"agree": 6, "disagree": 0}, "mean_difference": 0.598, "mean_absolute_difference_as_percent_of_the_mean_size": 49.5, "mean_absolute_difference_in_changes_between_members_as_percent_of_their_mean_size": 15.9}}}, {"quantity": "the adsorption energy, in eV", "methods_and_checks": ["Plane-wave PAW DFT on slabs in the DFT code, with no zero-point terms. A learned potential proposed the structures, r²SCAN+rVV10 converged them, and any other method is a single point on those. This sort of step missed our check against measurements. Against 3 measured activation energies of hydrides' and HCl's sticking on Si(001) and Ge(001), with zero-point terms added and the lowest of our mechanisms for each, r²SCAN+rVV10 was off by 0.33 eV on average (98% of their mean size), and too low in each. On the same structures the error was 0.26 eV (77%) in HSE06-D3(BJ), 0.21 eV (62%) in rev-vdW-DF2, 0.19 eV (57%) in RPBE. An apparent activation energy of sticking is only a rough measure of the saddle's energy from the gas. RPBE has no dispersion term, so can put a state that dispersion binds, as it does a large adsorbed molecule, far too high. The methods' agreement is therefore also counted without it."], "members": [{"member": "at the two atoms of one dimer (bare Ge and bare B)", "note": "Its own record lists a doubt. Its path starts with one bond already parted, for which no saddle was located. In its lowest product a fragment is also bonded to a further atom of the surface, and other members may have missed such a form. Its reaction energy is for the product in which BH₂ goes to the Ge atom and H to the B atom, and its other values are for a path on which BH₂ goes to the B atom and H to the Ge atom.", "r²SCAN+rVV10": -2.06, "HSE06-D3(BJ)": -2.12, "rev-vdW-DF2": -1.89, "RPBE": -1.58}, {"member": "at the two atoms of one dimer (bare Ge and bare Ga)", "note": "In its lowest product a fragment is also bonded to a further atom of the surface, and other members may have missed such a form. Its reaction energy is for the product in which BH₂ goes to the Ga atom and H to the Ge atom, and its other values are for a path on which BH₂ goes to the Ge atom and H to the Ga atom.", "r²SCAN+rVV10": -1.49, "HSE06-D3(BJ)": -1.49, "rev-vdW-DF2": -1.28, "RPBE": -1.0}, {"member": "at the two atoms of one dimer (bare Ge and bare Ge)", "note": "Its own record lists a doubt. In its lowest product a fragment is also bonded to a further atom of the surface, and other members may have missed such a form.", "r²SCAN+rVV10": -1.48, "HSE06-D3(BJ)": -1.45, "rev-vdW-DF2": -1.18, "RPBE": -0.88}, {"member": "at the two atoms of one dimer (bare Ge and bare P)", "note": "Its own record lists a doubt. The program warned of one of its states in HSE06-D3(BJ).", "r²SCAN+rVV10": -1.71, "HSE06-D3(BJ)": -1.8, "rev-vdW-DF2": -1.53, "RPBE": -1.25}, {"member": "at the two atoms of one dimer (bare Ge and bare Si)", "note": "Its own record lists a doubt.", "r²SCAN+rVV10": -1.8, "HSE06-D3(BJ)": -1.76, "rev-vdW-DF2": -1.49, "RPBE": -1.19}, {"member": "at the two atoms of one dimer (bare Ge and bare Sn)", "note": "Its own record lists a doubt.", "r²SCAN+rVV10": -1.48, "HSE06-D3(BJ)": -1.45, "rev-vdW-DF2": -1.18, "RPBE": -0.86}], "agreement": {"margin": 0.03, "all methods but RPBE": {"on_each_member's_sign": {"agree": 6, "disagree": 0}, "on_each_pair's_order": {"agree": 11, "disagree": 1, "too_close_to_tell": 3}}, "all methods": {"on_each_member's_sign": {"agree": 6, "disagree": 0}, "on_each_pair's_order": {"agree": 11, "disagree": 1, "too_close_to_tell": 3}}, "HSE06-D3(BJ) against r²SCAN+rVV10": {"on_each_member's_sign": {"agree": 6, "disagree": 0}, "on_each_pair's_order": {"agree": 11, "disagree": 1, "too_close_to_tell": 3}, "mean_difference": -0.00833, "mean_absolute_difference_as_percent_of_the_mean_size": 2.5, "mean_absolute_difference_in_changes_between_members_as_percent_of_their_mean_size": 23.3}, "rev-vdW-DF2 against r²SCAN+rVV10": {"on_each_member's_sign": {"agree": 6, "disagree": 0}, "on_each_pair's_order": {"agree": 11, "disagree": 1, "too_close_to_tell": 3}, "mean_difference": 0.245, "mean_absolute_difference_as_percent_of_the_mean_size": 14.7, "mean_absolute_difference_in_changes_between_members_as_percent_of_their_mean_size": 28.2}, "RPBE against r²SCAN+rVV10": {"on_each_member's_sign": {"agree": 6, "disagree": 0}, "on_each_pair's_order": {"agree": 11, "disagree": 1, "too_close_to_tell": 3}, "mean_difference": 0.543, "mean_absolute_difference_as_percent_of_the_mean_size": 32.5, "mean_absolute_difference_in_changes_between_members_as_percent_of_their_mean_size": 31.9}}}, {"quantity": "the reaction energy, in eV", "methods_and_checks": ["Plane-wave PAW DFT on slabs in the DFT code, with no zero-point terms. A learned potential proposed the structures, r²SCAN+rVV10 converged them, and any other method is a single point on those. This sort of step missed our check against measurements. Against 3 measured activation energies of hydrides' and HCl's sticking on Si(001) and Ge(001), with zero-point terms added and the lowest of our mechanisms for each, r²SCAN+rVV10 was off by 0.33 eV on average (98% of their mean size), and too low in each. On the same structures the error was 0.26 eV (77%) in HSE06-D3(BJ), 0.21 eV (62%) in rev-vdW-DF2, 0.19 eV (57%) in RPBE. An apparent activation energy of sticking is only a rough measure of the saddle's energy from the gas. RPBE has no dispersion term, so can put a state that dispersion binds, as it does a large adsorbed molecule, far too high. The methods' agreement is therefore also counted without it."], "members": [{"member": "at the two atoms of one dimer (bare Ge and bare B)", "note": "Its own record lists a doubt. In its lowest product a fragment is also bonded to a further atom of the surface, and other members may have missed such a form. Its reaction energy is for the product in which BH₂ goes to the Ge atom and H to the B atom, and its other values are for a path on which BH₂ goes to the B atom and H to the Ge atom.", "r²SCAN+rVV10": -1.73, "HSE06-D3(BJ)": -1.79, "rev-vdW-DF2": -1.64, "RPBE": -1.3}, {"member": "at the two atoms of one dimer (bare Ge and bare Ga)", "note": "In its lowest product a fragment is also bonded to a further atom of the surface, and other members may have missed such a form. Its reaction energy is for the product in which BH₂ goes to the Ga atom and H to the Ge atom, and its other values are for a path on which BH₂ goes to the Ge atom and H to the Ga atom.", "r²SCAN+rVV10": -1.51, "HSE06-D3(BJ)": -1.46, "rev-vdW-DF2": -1.21, "RPBE": -0.84}, {"member": "at the two atoms of one dimer (bare Ge and bare Ge)", "note": "Its own record lists a doubt. In its lowest product a fragment is also bonded to a further atom of the surface, and other members may have missed such a form.", "r²SCAN+rVV10": -1.68, "HSE06-D3(BJ)": -1.65, "rev-vdW-DF2": -1.35, "RPBE": -0.98}, {"member": "at the two atoms of one dimer (bare Ge and bare P)", "note": "Its own record lists a doubt. The program warned of one of its states in HSE06-D3(BJ).", "r²SCAN+rVV10": -1.9, "HSE06-D3(BJ)": -2.02, "rev-vdW-DF2": -1.71, "RPBE": -1.35}, {"member": "at the two atoms of one dimer (bare Ge and bare Si)", "note": "Its own record lists a doubt.", "r²SCAN+rVV10": -1.94, "HSE06-D3(BJ)": -1.91, "rev-vdW-DF2": -1.67, "RPBE": -1.3}, {"member": "at the two atoms of one dimer (bare Ge and bare Sn)", "note": "Its own record lists a doubt.", "r²SCAN+rVV10": -1.21, "HSE06-D3(BJ)": -1.17, "rev-vdW-DF2": -0.93, "RPBE": -0.58}], "agreement": {"margin": 0.03, "all methods but RPBE": {"on_each_member's_sign": {"agree": 6, "disagree": 0}, "on_each_pair's_order": {"agree": 13, "disagree": 1, "too_close_to_tell": 1}}, "all methods": {"on_each_member's_sign": {"agree": 6, "disagree": 0}, "on_each_pair's_order": {"agree": 13, "disagree": 1, "too_close_to_tell": 1}}, "HSE06-D3(BJ) against r²SCAN+rVV10": {"on_each_member's_sign": {"agree": 6, "disagree": 0}, "on_each_pair's_order": {"agree": 14, "disagree": 1}, "mean_difference": -0.005, "mean_absolute_difference_as_percent_of_the_mean_size": 3.3, "mean_absolute_difference_in_changes_between_members_as_percent_of_their_mean_size": 23.6}, "rev-vdW-DF2 against r²SCAN+rVV10": {"on_each_member's_sign": {"agree": 6, "disagree": 0}, "on_each_pair's_order": {"agree": 13, "disagree": 1, "too_close_to_tell": 1}, "mean_difference": 0.243, "mean_absolute_difference_as_percent_of_the_mean_size": 14.6, "mean_absolute_difference_in_changes_between_members_as_percent_of_their_mean_size": 31.6}, "RPBE against r²SCAN+rVV10": {"on_each_member's_sign": {"agree": 6, "disagree": 0}, "on_each_pair's_order": {"agree": 13, "disagree": 1, "too_close_to_tell": 1}, "mean_difference": 0.603, "mean_absolute_difference_as_percent_of_the_mean_size": 36.3, "mean_absolute_difference_in_changes_between_members_as_percent_of_their_mean_size": 35.3}}}]}